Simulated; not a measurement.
{"formula": "AgBS2", "space_group": "R3c", "property": "point defect", "of": {"defect": "interstitial S"}, "method": {"name": "r²SCAN supercell at one k-point, searched from several starting structures in PBEsol, corrected for its size, and set against HSE06's band edges", "program": "VASP 6.6.1, with our DFT code for the band edges and the permittivity, and pydefect 0.10.1 for the correction"}, "notes": ["Charges from 0 to −2 were calculated, in a supercell of 48 atoms whose images lie 10.2 Å apart. There, at one mean-value k-point, away from Γ, VASP relaxed nine defect structures with PBEsol, and then, with r²SCAN, the best at each charge that the defect held. A relaxation stops, often at its first step in the second functional, once it is predicted to gain under 4 meV more in the first or 8 meV in the second, and that gain is counted. One that runs out of steps may have up to 50 meV left. The size correction (after Kumagai and Oba) uses a static permittivity of 5.0 to 7.4 by axis.", "Only its likeliest places were calculated, so a lower one may have been missed. Only the nearest neighbours are listed, so longer bonds may be left out. HSE06 often makes so wide a gap too narrow, by a few tenths of an eV or, in the widest, by over 2 eV, so levels may lie further from one edge or both than is given, and one just inside the true gap may be missed. The edges' error also passes into the formation energies of charged states, and of those with a shallow or localised carrier.", "The remaining notes are on the crystal's structure and ground state.", "r²SCAN puts Cu's and Ag's filled d levels too high, so such a compound's gap is typically 0.6 to 1.1 eV too narrow, and can close."], "caution": "Some of these results are doubtful; see the notes after them.", "structure": {"cell": {"a": 15.517, "c": 7.322}, "sites": [["Ag", "18b", 0.0131, 0.4686, 0], ["B", "18b", 0.021, 0.1208, 0.6265], ["S", "18b", 0.0429, 0.2461, 0.6417], ["S", "18b", 0.131, 0.0229, 0.1217]], "relaxed_in": "r²SCAN", "starting_structure": "a guess, made by putting other elements into another crystal's structure, and relaxing or resizing it with learned potentials"}, "values": {"host_band_gap_eV": 3.04, "stable_charges": [0, -2], "further_charges_may_be_stable": true, "transition_levels": [{"charges": "0/-2", "above_valence_band_eV": 1.46, "below_conduction_band_eV": 1.57}], "formation_energy_with_fermi_level_at_valence_band_top_eV": {"0": 1.03, "-2": 3.96}, "formation_energy_with_fermi_level_in_mid_gap_eV": 0.92, "growth_for_these_energies": {"favours_the_defect": "most", "chemical_potentials_from_elements_at_0_K_eV": {"S": -0.18}, "in_equilibrium_with": ["solid Ag₃BS₃ (structure by analogy)", "solid BS₂"]}, "opposite_growth": {"chemical_potentials_from_elements_at_0_K_eV": {"S": -0.47}, "in_equilibrium_with": ["elemental Ag", "solid B₂S₃ from our own calculations"], "adds_to_formation_energy_eV": 0.29}}, "ground_state": {"method": "r²SCAN", "program": "our DFT code", "energy_above_hull_meV_per_atom": 0, "magnetic_order": "none"}, "notes_on_the_results": {"notes": ["Aligned by the mean electrostatic potential, HSE06's valence-band top lies 0.47 eV below r²SCAN's, and its conduction-band bottom 0.24 eV above r²SCAN's, whose gap is 2.33 eV with the supercell's settings. Unless it is said below, a deep level stays put while those edges move, so its depth changes by that edge's shift.", "The level (0/−2) is where those two charges cross, but the charge −1 may be stable between them, since no state was found that holds its hole, but with a calculated band mass of 20 free-electron masses that would be bound too tightly for a hydrogen-like model. The charge of 0 may not be stable at all, since the state at a charge of −1 may lie lower.", "At a charge of −2, it has 3 B at 1.94 to 2.01 Å, and one S atom has moved 1.2 Å away from it. At a charge of 0, it has 1 S at 2.06 Å and 2 Ag at 2.43 Å, and one Ag atom has moved 1.4 Å off its site.", "From its element at 0 K, whatever else that would form, it costs 0.18 eV less.", "At a charge of 0 at least one starting structure didn't settle, or rearranged the whole cell, and is left out. No run was made at a positive charge, since the search stops where PBEsol shows no level of the defect's own for more holes, so such a state isn't ruled out.", "These further numbers aren't settled. With a calculated band mass of 20 free-electron masses, a hydrogen-like model would bind the hole at a charge of −1 by roughly 26 eV, though it doesn't hold for so tight an orbit.", "With the Fermi level less than 1.06 eV below the conduction-band bottom its energy is below zero, so it would form until it had pushed the Fermi level back.", "The remaining notes are on the crystal's structure and ground state.", "Only estimates put some other structures of this formula higher, so one may still be lower. They rest partly on stored DFT results in our DFT code's r²SCAN+rVV10, shifted by a fit to the scale of our DFT code's r²SCAN, and partly on a structure that a learned potential relaxed, and DFT didn't."], "on_the_method": {"known_error": "This sort of defect wasn't checked systematically, but donors' levels deeper than 0.1 eV were 0.4 eV from measured ones on average, and anion vacancies' 0.6 eV; formation energies were 0.5 eV off for Schottky and Frenkel pairs, nearly all in halides, and a like calculation of neutral oxygen vacancies was 0.8 eV off."}}, "run_times": {"this_property": ["Our DFT code, r²SCAN single point (24 atoms, 28 k-points): 29 s on 4 vCPUs (Intel Xeon).", "Our DFT code, HSE06 single point with band energies (24 atoms, 28 k-points, bands at 2 k-points): 3.8 min on 16 vCPUs (AMD EPYC).", "Our DFT code, r²SCAN single point with band energies (24 atoms, 54 k-points, bands at 4 k-points): 52 s on 4 vCPUs (Intel Xeon).", "Our DFT code, r²SCAN DFPT Γ-point phonons, permittivity and Born charges with their ground state (24 atoms, 32 k-points, further k-points of its own for the field's response): 95 s on 16 vCPUs (AMD EPYC).", "pydefect, finite-size charge corrections, 5 runs: 2 to 3 s each on 4 vCPUs (Intel Xeon), summing to 11 s.", "Its runs, timed or not, include those on the perfect crystal, and any on an element, but not those behind its hull of competing phases."]}}